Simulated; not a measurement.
{"formula": "Li2AgUSe4", "space_group": "P2/m", "property": "altermagnetism and spin splitting", "method": {"name": "r²SCAN", "program": "dft", "known_error": "Its classing of a given order agreed with a second analysis for all 137 antiferromagnets in our tests, so it is as sure as the calculated order and structure."}, "notes": ["These values belong to the calculated collinear order, which may well not be the real one, and another order would have others.", "The values leave out spin–orbit coupling.", "The remaining notes are on the crystal's structure and ground state.", "A partly filled 5f shell has several states in r²SCAN, and a calculation can end in one that is up to 0.1 eV per atom above the lowest, with another gap and another ranking of the magnetic orders.", "The moments on uranium are the spins alone, without the orbital moment, which opposes the spin and is usually as large or larger. The real moments on uranium, and their order, may be quite different, or they may vanish.", "r²SCAN puts the filled 5f levels of uranium too high and the empty ones too low, which can close a gap.", "r²SCAN can give a metal moments that are too large, or that the real one lacks, and can choose the wrong order."], "caution": "The crystal's structure or ground state is in some doubt; see the notes after the results.", "structure": {"cell": {"a": 6.576, "b": 4.106, "c": 6.86, "beta": 107.55}, "sites": [["Li", "1a", 0, 0, 0], ["Li", "1e", 0.5, 0.5, 0], ["Ag", "1f", 0, 0.5, 0.5], ["U", "1g", 0.5, 0, 0.5], ["Se", "2m", 0.2586, 0, 0.7581], ["Se", "2n", 0.2531, 0.5, 0.2519]], "relaxed_in": "r²SCAN", "starting_structure": "a calculated one from the Alexandria database"}, "values": {"is_altermagnet": false, "largest_spin_moment_within_a_sphere_μB": 1.66}, "ground_state": {"method": "r²SCAN", "program": "dft", "energy_above_hull_meV_per_atom": 35, "magnetic_order": "antiferromagnetic", "kind_of_order_is_decided_in_this_method": false}, "notes_on_the_results": {"notes": ["In the calculated order, spins are parallel out to 6.58 Å, and opposed in all of the U–U pairs at 6.86 Å and in none at 7.75 Å. The real crystal's pattern can be another.", "It isn't an altermagnet, since a translation takes one spin's atoms to the other's, which makes the two spins' bands the same at every k-point. None of the orders that were searched is one.", "The remaining notes are on the crystal's structure and ground state.", "The magnetic order is undecided, since the lowest states are too close to rank with confidence."]}}